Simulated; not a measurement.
{"formula": "CuAsO4", "space_group": "C2/m", "property": "point defect", "of": {"defect": "Pr on Cu's site"}, "method": {"name": "DD-RSH-CAM supercell at one k-point, with the atoms held where r²SCAN+rVV10 left them after a search in PBEsol, and corrected for its size, with the 4f electrons of Pr held in the core, as many as Pr³⁺ has", "program": "VASP 6.6.1, with our DFT code for the band gap and the permittivities, and pydefect 0.10.1 for the correction", "known_error": "This sort of defect wasn't checked systematically, but donors' levels deeper than 0.1 eV were 0.4 eV from measured ones on average, and anion vacancies' 0.2 eV; any level at which the 4f shell of Pr gains or loses an electron is missing, and so is any charge that needs one."}, "notes": ["Charges from +2 to −2 were calculated, in a supercell of 72 atoms whose images lie 9.6 Å apart. There, at one mean-value k-point, away from Γ, VASP relaxed 13 defect structures with PBEsol, and then, with r²SCAN+rVV10, the best at each charge that the defect held. A relaxation stops, often at its first step in the second functional, once it is predicted to gain under 4 meV more in the first or 8 meV in the second, and that gain is counted. One that runs out of steps may have up to 50 meV left. The size correction (after Kumagai and Oba) uses a static permittivity of 4.5 to 18.0 by axis.", "An electron that might trap itself beside it wasn't sought. Only the nearest neighbours are listed, so longer bonds may be left out.", "The remaining notes are on the crystal's structure and ground state.", "In our tests on oxides and fluorides of Cu or Ag that is beyond divalent, the gap in r²SCAN+rVV10 was typically 45 to 65% narrower than HSE06's, which may itself be too wide."], "caution": "Some of these results are doubtful; see the notes after them.", "values": {"host_band_gap_eV": 3.26, "stable_charges": null, "transition_levels": [{"charges": "+1/0", "above_valence_band_eV": null, "below_conduction_band_eV": null}]}, "structure": {"cell": {"a": 9.242, "b": 2.711, "c": 5.917, "beta": 122.2}, "sites": [["Cu", "2a", 0, 0, 0], ["As", "2d", 0, 0.5, 0.5], ["O", "4i", 0.1514, 0, 0.586], ["O", "4i", 0.4394, 0, 0.1384]], "relaxed_in": "r²SCAN+rVV10", "starting_structure": "a calculated one from the Alexandria database"}, "ground_state": {"method": "r²SCAN+rVV10", "program": "our DFT code", "energy_above_hull_meV_per_atom": 95, "magnetic_order": "none"}, "notes_on_the_results": {"notes": ["VASP then ran DD-RSH-CAM on three of the defect's structures and on the perfect cell, with the atoms held. Those are the states that were stable in r²SCAN or might become so, and the hybrid hasn't tested any other charge. The valence-band top is the perfect cell's highest level, moved by r²SCAN's step from its k-point to the true top, and the gap of 3.3 eV is DD-RSH-CAM's by our DFT code. DD-RSH-CAM's share of exact exchange falls from 100% at short range to 14% at long range, which is the inverse of the crystal's electronic permittivity, and is half way between at 0.3 Å. In our tests DD-RSH-CAM gives Cu₂O its measured gap, but makes those of CuCl, CuBr and CuI 0.5 to 0.8 eV too wide.", "The study in r²SCAN has these doubts. At a charge of +1 no opposite charge draws the hole, and the perfect crystal may trap one about as deeply, as it did in about half of our other such cases. So that charge's energy and levels aren't settled. Whether a charge more positive than 0 is stable isn't known, since that turns on an energy that this method can't give. The hybrid ran only on its structures, so a level beside a charge of +1 isn't settled here either.", "As the Fermi level rises through the gap, the defect's charge seems to go from +1 to 0. (+1/0) isn't settled, and came out 1.97 eV above the valence-band top and 1.29 eV below the conduction-band bottom. No negative state was found to be stable in the gap.", "Counting from the valence-band top, the study from r²SCAN+rVV10's energies, in HSE06's gap of 2.1 eV, has (+2/+1) at 0.13 eV; (+1/0) at 0.27 eV. That puts (+2/+1) 2.02 eV and (+1/0) 1.88 eV below HSE06's conduction-band bottom. That study's energy at a charge of +1 isn't plain r²SCAN's, whose self-interaction tends to spread a carrier. The trapped hole's energy is taken from its orbital, as calculated in the same structure without that carrier. Not all of that study's levels are settled.", "At a charge of 0, it has 7 O at 2.24 to 2.53 Å, where Cu had 4 O at 1.82 Å, and lies 1.1 Å off the site. At a charge of +1, with one unpaired electron, it has 7 O at 2.25 to 2.51 Å, where Cu had 4 O at 1.82 Å, and lies 1.1 Å off the site.", "At a charge of +1, DD-RSH-CAM leaves a force of 2.4 eV/Å, net of any in the perfect cell, on an atom, so that state might gain up to some tenths of an eV by relaxing.", "At a charge of +1 the host's own atoms have taken moments in the hybrid, which the runs without spin lack. That can make it far too stable, so these levels and energies can't be trusted. The 4f electrons of Pr are held in the core, so any band edge, level or trapping that they would bring is left out.", "The remaining notes are on the crystal's structure and ground state.", "Another structure of this formula, one built by analogy with a form of AuAsO₄, in space group C2/c, lies 16 meV per atom below the crystal."]}, "run_times": {"this_property": ["Our DFT code, r²SCAN DFPT permittivity and Born charges with their ground state (6 atoms, 400 k-points, further k-points of its own for the field's response): 12 s on 16 vCPUs (AMD EPYC).", "Our DFT code, RPA@r²SCAN dielectric matrix at one q-point with its ground state (6 atoms, 9 k-points, 563 empty bands, 150 eV screening cutoff): 11 s on 4 vCPUs (Intel Xeon).", "Our DFT code, DD-RSH-CAM single point (6 atoms, 240 k-points): 47 s on 16 vCPUs (Intel Xeon).", "Our DFT code, DD-RSH-CAM's screened stand-in single point with band energies, 2 runs (6 atoms, 240 k-points): 40 s (bands at 1 k-point) and 57 s (bands at 5 k-points) on 16 vCPUs.", "Our DFT code, r²SCAN single point, 2 runs (6 atoms): 6 s (144 k-points) and 8 s (675 k-points) on 4 vCPUs (AMD EPYC).", "Our DFT code, r²SCAN single point with band energies, 3 runs (6 atoms, 400 k-points): from 7 s (bands at 33 k-points) to 16 s (bands at 498 k-points) on 4 vCPUs (AMD EPYC), summing to 31 s.", "Our DFT code, HSE06 single point with band energies (6 atoms, 240 k-points, bands at 5 k-points): 69 s on 16 vCPUs (AMD EPYC).", "Our DFT code, r²SCAN single point with band energies (6 atoms, 288 k-points, bands at 4 k-points): 8 s on 4 vCPUs (AMD EPYC).", "Our DFT code, r²SCAN DFPT Γ-point phonons, permittivity and Born charges with their ground state (6 atoms, 400 k-points, further k-points of its own for the field's response): 18 s on 16 vCPUs (AMD EPYC).", "pydefect, finite-size charge corrections, 17 runs: 2 to 6 s each on 4 vCPUs, summing to 53 s.", "Its runs, timed or not, include those on the perfect crystal, and the semilocal search for the defect's structures."]}}